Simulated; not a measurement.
{"formula": "TlSc(SO4)2", "space_group": "P-3m1", "property": "refractive index and optical absorption", "method": {"name": "r²SCAN by independent particles, moved to HSE06's gap, without excitons, local fields, phonons or spin–orbit coupling", "program": "dft", "known_error": "In our tests on 54 crystals with direct gaps over 1.2 eV, it missed the refractive index measured below the gap by 3% on average, while Abbe numbers were about a quarter too high, and absorption near the edge was often only half the measured."}, "notes": ["If p, d or f levels of Tl form a band edge, spin–orbit coupling mixes them, which can brighten a weak or forbidden transition, though not one that parity forbids.", "The onsets share the error of HSE06's gap. In our tests on 19 crystals other than halides to which it gave over 6 eV, HSE06 missed the measured gap, mostly an edge of absorption, by 0.65 eV on average, and was usually too narrow.", "The remaining notes are on the crystal's structure and ground state.", "The gap in r²SCAN is typically 20 to 30% too narrow, by our tests."], "caution": "Some of these results are doubtful; see the notes after them.", "structure": {"cell": {"a": 5.263, "c": 7.964}, "sites": [["Tl", "1a", 0, 0, 0], ["Sc", "1b", 0, 0, 0.5], ["S", "2d", "1/3", "2/3", 0.2775], ["O", "2d", "1/3", "2/3", 0.0957], ["O", "6i", 0.1811, 0.8189, 0.3431]], "relaxed_in": "r²SCAN", "starting_structure": "a calculated one from the Materials Cloud three-dimensional crystals database, as copied in the data set Massive Atomic Diversity"}, "values": {"refractive_index_at_long_wavelengths": 1.66, "electronic_permittivity": 2.74, "refractive_index_at_589_nm": 1.68, "refractive_index_at_589_nm_by_polarisation": {"across c": 1.67, "along c": 1.68}, "birefringence_at_long_wavelengths": 0.01, "birefringence_at_589_nm": 0.01, "abbe_number": 49, "onset_of_direct_absorption_at_1_per_μm_eV": 6.43, "onset_above_band_gap_eV": 0.26, "onset_of_direct_absorption_at_10_per_μm_eV": 6.58, "direct_absorption_at_589_nm_per_μm": 0, "efficiency_of_an_ideal_solar_cell_0.5_μm_thick_by_direct_absorption_percent": 0.0}, "ground_state": {"method": "r²SCAN", "program": "dft", "energy_above_hull_meV_per_atom": 9, "magnetic_order": "none"}, "notes_on_the_results": {"notes": ["Every transition is moved up by 1.41 eV, which makes the least direct gap 6.19 eV, as in HSE06. The band gap in HSE06 is 6.17 eV, and without phonons nothing is absorbed between the two.", "The transition across r²SCAN's least direct gap, at A, is forbidden or nearly so: its Kane energy 2|p|²/m is under 0.01 eV. The first transition at that point whose mean Kane energy is 1 eV or more lies 0.38 eV higher.", "The polarisations' onsets lie close together: their spread, from where one reaches 1 per μm to where all do, is 0.03 eV.", "Up to 13 eV, the mean ε₂, smoothed, has peaks of 2.7 at 7.1 eV, 4.2 at 9.1 eV, 2.2 at 10.7 eV and 2.5 at 11.8 eV.", "Spin–orbit coupling, which is left out, narrows the least direct gap by 0.05 eV, and may move the onsets by as much.", "The remaining notes are on the crystal's structure and ground state.", "The crystal lies 9 meV per atom above another structure of this formula, one built by analogy with a form of TlScSe₂O₈, in space group C2/m."]}, "run_times": {"this_property": ["HSE06 single point with band energies (12 atoms, 36 k-points, bands at 3 k-points): 14 s on 16 vCPUs (AMD EPYC).", "r²SCAN single point with independent-particle optics, 2 runs (12 atoms, 108 k-points): 8 s (1 k-point for the optics, 30 empty bands) and 3.0 min (45 empty bands) on 4 vCPUs (AMD EPYC).", "Together these used 16 vCPU-minutes."]}}